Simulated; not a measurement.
{"subject": "2H-WSe₂ with Nb on 4.17% of the W sites (6.7×10²⁰ cm⁻³)", "series": ["Dopants on 4.17% of the W sites of 2H-WSe₂ (6.7×10²⁰ cm⁻³)", "Nb on W in 2H-WSe₂"], "host": {"name": "2H-WSe₂", "space_group": "P6_3/mmc", "conventional_vectors_ang": {"a": [3.3, 0.0, 0.0], "b": [-1.65, 2.858, 0.0], "c": [0.0, 0.0, 13.151]}, "about": "Its lattice was relaxed beforehand in our DFT code, with r²SCAN+rVV10. It's the bulk layered crystal, and not a monolayer. Where the cell has several layers, only one holds a dopant.", "conduction_edge_at": "0.54 of the way from Γ to K", "valence_edge_at": "Γ"}, "cell": {"about": "One neutral dopant in a periodic cell with the undoped lattice, so the dopants form an ordered array, all of them substitutional, with no pairs, clusters or compensating defects. It doesn't show whether so much can be dissolved, or how much of it would be active in a real sample. In particular, one neutral dopant can't form a negative DX centre by taking another's electron.", "formula": "W23Se48Nb", "nearest_dopants_apart_ang": 11.4, "vectors_ang": [[-9.9, -5.716, 0.0], [-9.9, 5.716, 0.0], [0.0, 0.0, -13.151]]}, "structure": {"method": "r²SCAN+rVV10 in VASP 6.6.1 (our patched build), on a k-mesh of 3×3×3, through Γ, with our own optimiser. PBEsol first relaxed 6 starts with no symmetry in a cell of 72 atoms: the dopant on its site, with its neighbours moved out or in, with a bond broken in either of two ways, and shaken. r²SCAN+rVV10 then relaxed the lowest few there, each with the symmetry that it nearly had, and the best once more with no symmetry and a bond stretched. A form with less symmetry is taken only if it's lower by about 0.03 eV. In r²SCAN+rVV10, a dopant whose valence differs from the replaced atom's began with a moment, and unless one is given lost it, or was lower without it. A hybrid's own relaxation, which wasn't run, might trap a carrier that this leaves free.", "site": "W site, beside 6 Se", "point_group": "-6m2", "keeps_the_site's_symmetry": true, "dopant's_move_ang": 0.0, "bonds_ang": ["Se 2.569", "Se 2.569", "Se 2.569", "Se 2.569", "Se 2.569", "Se 2.569"], "the_replaced_atom's_bonds_ang": ["Se 2.533", "Se 2.533", "Se 2.533", "Se 2.533", "Se 2.533", "Se 2.533"], "atoms_near_the_dopant_ang": ["Nb 0.000 0.000 0.000", "Se -1.681 -0.971 1.683", "Se -1.681 -0.971 -1.683", "Se 0.000 1.941 1.683", "Se 0.000 1.941 -1.683", "Se 1.681 -0.971 1.683", "Se 1.681 -0.971 -1.683", "W -3.314 -0.009 0.000", "W 1.665 -2.865 0.000", "W -1.665 -2.865 0.000", "W 1.649 2.875 0.000", "W -1.649 2.875 0.000", "W 3.314 -0.009 0.000", "Se 0.000 -3.803 1.663", "Se 0.000 -3.803 -1.663", "Se 3.294 1.902 1.663", "Se 3.294 1.902 -1.663", "Se -3.294 1.902 1.663", "Se -3.294 1.902 -1.663"]}, "lattice_strain": {"method": "r²SCAN+rVV10 in VASP 6.6.1 (our patched build): the doped cell's stress, less the undoped cell's and corrected for the plane waves' cutoff and the forces left on its atoms, over the host's stiffness. This is the strain that would free the cell, to first order, averaged over the dopant's orientations. It includes the free carriers' own effect. The bands below are at the undoped lattice, and the gap's further change is the undoped host's under this strain, in r²SCAN+rVV10.", "known_error": "Against measured lattices, for 17 dopants in Si, Ge, diamond, GaAs, GaSb and two oxides, the median error in the strain over the dopants' density was 0.25 Å³, or 9%, with every sign right, which passed our check. In those oxides, Nb's in SrTiO₃ was 1% too large, and Sn's in In₂O₃ 37% too small. It has no layered host. ", "mean_linear_strain_percent": -0.006, "by_axis_percent": {"across c": 0.293, "along c": -0.605}, "linear_strain_over_the_dopants'_density_ang3": -0.09, "gap's_further_change_eV": -0.032}, "bands": {"method": "Each method is a self-consistent run in VASP 6.6.1 (our patched build) on the structure above, with a Gaussian smearing of 0.08 eV and no spin–orbit coupling. Our own script unfolds its orbitals by projecting them on the host's Bloch states. A doped cell's band edge is where most of the weight of the host's edge state has gone, so the dopant's own states may lie in the gap beyond it. Where the dopant splits degenerate states, an edge or valley is the mean of those that fold onto one k-point of the cell. Changes are from the same cell with no dopant, and an edge's own shift is against the mean potential at the cores of the host's atoms beyond the dopant's neighbours. A share on an atom is that of the weight within all the atoms' spheres. Carriers count as free where over half of their orbital (or 35%, if that gives a whole number of them) lies on the host's few states nearest the edge, or nearly all on its nearest dozen, and the edge itself holds some. Two filled orbitals that share one such state evenly count as one. The plane waves reach 330 eV, with the PAW files Nb_sv, Se_GW and W_sv. The undoped host's Fermi surface for that many carriers comes from fine k-meshes of its primitive cell, in the same method, at 0 K, and gives the rigid bands' values. The unfolded band's shift and slope at 4 pairs of k-points then give the values with the dopant, and those with the same carriers in a uniform background in its place. Those points lie away from the array's Bragg planes, on HSE06's surface for the nearest of 0.5, 1, 2 or 3 carriers in the cell. An ordered array also slows an orbital just by mixing in the host's states that it folds nearby, as a random alloy wouldn't. So the slope is divided by that which the same mixture of up to 14 of the nearest would have in the rigid bands. The Fermi level and the edges keep the array's repulsion between those states, except among nearly level ones, whose mean is taken. The optical mass is ne²/ε₀ωp², with ωp unscreened, so a measured plasma edge lies lower by about √ε∞. It has no enhancement by phonons. None of these functionals has the carriers' dynamical screening, which narrows a real doped crystal's gap, and only the hybrid has part of their exchange.", "known_error": "The masses missed our check against measured plasma energies: for 10 pairs of host and dopant, HSE06's median error was 32%, and the meta-GGAs' 19 to 34%. In HSE06, Mo in In₂O₃ got no mass, and counts as a miss. P in Ge was within 1%, Sn in In₂O₃ about 10% too light, C in GaAs 45% too heavy, and Nb in SrTiO₃ 65% too light. Two labs' masses for Al in ZnO themselves differ by a factor of 1.8. The rise of the absorption edge, or of the Fermi level over the valence edge, missed our check: for 10 donors in oxides and GaN, HSE06's was always above the measured one, by a median of 0.24 eV, or 82%, and the meta-GGAs' by 0.23 to 0.29 eV. It had the right order in 39 of the 41 pairs of one lab's samples that differ by over 0.05 eV. The gap's narrowing by carriers missed our check: for Si in β-Ga₂O₃ and Zn in GaAs, HSE06 gave only about 12% of that inferred from measurements, and the meta-GGAs about 5%. In our tests on F in ZnO and Al in Si, a cutoff of 620 eV with finer grids moved the meta-GGAs' change of gap, Fermi level and mass by at most 1%. For Al in 54 atoms of Si, a finer k-mesh moved HSE06's by 3%, 1% and under 1%. The array's shape matters. For 147 dopants in two shapes of cell, scaled to one concentration, r²SCAN's change of gap differed by a median of 0.012 eV (28% of it), and for one in ten by over 0.04 eV, or more than its own size. Between two shapes of cell, for 120 donors and acceptors in r²SCAN, the dopant's effect on the Fermi level differed by a median of 0.006 eV (2% of its depth), and for one in ten by over 0.04 eV (9%). Its effect on the mass differed by under 4% of the mass for nine in ten. ", "HSE06, a screened hybrid": {"k_mesh": "2×2×2, shifted off Γ", "spin": "It was run without spin.", "outcome": "Each dopant gives 1 free hole to the host's valence band, or 6.7×10²⁰ cm⁻³.", "undoped_gap_eV": 1.497, "gap_change_eV": -0.072, "conduction_edge": {"shift_eV": 0.035, "weight_kept_percent": 99, "on_the_dopant_percent": 0.8}, "valence_edge": {"shift_eV": 0.107, "weight_kept_percent": 97, "on_the_dopant_percent": 4.0}, "next_valleys": [{"band": "conduction", "at": "0.25 of the way from K to H", "from_the_edge_when_undoped_eV": 0.256, "change_eV": 0.018}, {"band": "valence", "at": "K", "from_the_edge_when_undoped_eV": 0.19, "change_eV": -0.018}], "free_holes": {"with_the_dopant": {"fermi_level_below_the_valence_edge_eV": 0.282, "fermi_level_below_the_conduction_edge_eV": 1.708, "optical_mass_in_electron_masses": 0.756, "unscreened_plasma_energy_eV": 1.11}, "undoped_in_a_uniform_background": {"gap_change_eV": -0.03, "fermi_level_below_the_valence_edge_eV": 0.31, "optical_mass_in_electron_masses": 0.733, "unscreened_plasma_energy_eV": 1.12}, "undoped_with_rigid_bands": {"fermi_level_below_the_valence_edge_eV": 0.295, "optical_mass_in_electron_masses": 0.754, "optical_mass_by_axis": {"across c": 0.662, "along c": 1.04}, "unscreened_plasma_energy_eV": 1.11, "states_at_the_fermi_level_per_eV_cm3": 5.2e+21}}, "band_at_the_fermi_surface": {"slope_over_the_undoped_band's": 1.0, "at_each_pair_of_k_points": [0.98, 1.0, 1.0, 1.0], "with_only_the_seven_nearest_put_down_to_the_array": 0.97, "with_the_array's_own_slowing": 0.94, "weight_kept_percent": 87, "on_the_dopant_percent": 6.5, "mostly_in_its_shell": "d", "on_the_replaced_atom_when_undoped_percent": 3.1}}, "r²SCAN, a meta-GGA": {"k_mesh": "5×5×5, through Γ", "spin": "It was run without spin.", "outcome": "Each dopant gives 1 free hole to the host's valence band, or 6.7×10²⁰ cm⁻³.", "undoped_gap_eV": 1.136, "gap_change_eV": -0.036, "conduction_edge": {"shift_eV": 0.032, "weight_kept_percent": 98, "on_the_dopant_percent": 0.8}, "valence_edge": {"shift_eV": 0.068, "weight_kept_percent": 97, "on_the_dopant_percent": 4.2}, "next_valleys": [{"band": "conduction", "at": "0.25 of the way from K to H", "from_the_edge_when_undoped_eV": 0.255, "change_eV": 0.021}, {"band": "valence", "at": "K", "from_the_edge_when_undoped_eV": 0.225, "change_eV": -0.042}], "free_holes": {"with_the_dopant": {"fermi_level_below_the_valence_edge_eV": 0.265, "fermi_level_below_the_conduction_edge_eV": 1.365, "optical_mass_in_electron_masses": 0.863, "unscreened_plasma_energy_eV": 1.04}, "undoped_in_a_uniform_background": {"gap_change_eV": 0.008, "fermi_level_below_the_valence_edge_eV": 0.293, "optical_mass_in_electron_masses": 0.832, "unscreened_plasma_energy_eV": 1.06}, "undoped_with_rigid_bands": {"fermi_level_below_the_valence_edge_eV": 0.294, "optical_mass_in_electron_masses": 0.83, "optical_mass_by_axis": {"across c": 0.752}, "unscreened_plasma_energy_eV": 1.06, "states_at_the_fermi_level_per_eV_cm3": 5.3e+21}, "rigid_bands'_change_with_spin_orbit_coupling": {"fermi_level's_depth_eV": -0.056, "optical_mass_percent": -10}}, "band_at_the_fermi_surface": {"slope_over_the_undoped_band's": 0.96, "at_each_pair_of_k_points": [0.95, 0.97, 0.96, 0.96], "with_only_the_seven_nearest_put_down_to_the_array": 0.93, "with_the_array's_own_slowing": 0.9, "weight_kept_percent": 86, "on_the_dopant_percent": 6.7, "mostly_in_its_shell": "d", "on_the_replaced_atom_when_undoped_percent": 3.1}}, "TASK, a meta-GGA made for band gaps": {"k_mesh": "5×5×5, through Γ", "spin": "It was run without spin.", "outcome": "Each dopant gives 1 free hole to the host's valence band, or 6.7×10²⁰ cm⁻³.", "undoped_gap_eV": 1.395, "gap_change_eV": -0.047, "conduction_edge": {"shift_eV": 0.03, "weight_kept_percent": 98, "on_the_dopant_percent": 0.7}, "valence_edge": {"shift_eV": 0.078, "weight_kept_percent": 97, "on_the_dopant_percent": 4.3}, "next_valleys": [{"band": "conduction", "at": "0.25 of the way from K to H", "from_the_edge_when_undoped_eV": 0.096, "change_eV": 0.027}, {"band": "valence", "at": "K", "from_the_edge_when_undoped_eV": 0.222, "change_eV": -0.041}], "free_holes": {"with_the_dopant": {"fermi_level_below_the_valence_edge_eV": 0.269, "fermi_level_below_the_conduction_edge_eV": 1.617, "optical_mass_in_electron_masses": 0.823, "unscreened_plasma_energy_eV": 1.06}, "undoped_in_a_uniform_background": {"gap_change_eV": 0.004, "fermi_level_below_the_valence_edge_eV": 0.3, "optical_mass_in_electron_masses": 0.79, "unscreened_plasma_energy_eV": 1.08}, "undoped_with_rigid_bands": {"fermi_level_below_the_valence_edge_eV": 0.3, "optical_mass_in_electron_masses": 0.789, "optical_mass_by_axis": {"across c": 0.706, "along c": 1.04}, "unscreened_plasma_energy_eV": 1.08, "states_at_the_fermi_level_per_eV_cm3": 5.3e+21}}, "band_at_the_fermi_surface": {"slope_over_the_undoped_band's": 0.96, "at_each_pair_of_k_points": [0.94, 0.97, 0.96, 0.96], "with_only_the_seven_nearest_put_down_to_the_array": 0.93, "with_the_array's_own_slowing": 0.89, "weight_kept_percent": 84, "on_the_dopant_percent": 7.0, "mostly_in_its_shell": "d", "on_the_replaced_atom_when_undoped_percent": 3.1}}, "LAK, a meta-GGA made for gaps and bonding": {"k_mesh": "5×5×5, through Γ", "spin": "It was run without spin.", "outcome": "Each dopant gives 1 free hole to the host's valence band, or 6.7×10²⁰ cm⁻³.", "undoped_gap_eV": 1.201, "gap_change_eV": -0.042, "conduction_edge": {"shift_eV": 0.033, "weight_kept_percent": 98, "on_the_dopant_percent": 0.8}, "valence_edge": {"shift_eV": 0.075, "weight_kept_percent": 97, "on_the_dopant_percent": 4.2}, "next_valleys": [{"band": "conduction", "at": "0.25 of the way from K to H", "from_the_edge_when_undoped_eV": 0.262, "change_eV": 0.024}, {"band": "valence", "at": "K", "from_the_edge_when_undoped_eV": 0.222, "change_eV": -0.033}], "free_holes": {"with_the_dopant": {"fermi_level_below_the_valence_edge_eV": 0.273, "fermi_level_below_the_conduction_edge_eV": 1.432, "optical_mass_in_electron_masses": 0.832}, "undoped_in_a_uniform_background": {"gap_change_eV": 0.001, "fermi_level_below_the_valence_edge_eV": 0.302, "optical_mass_in_electron_masses": 0.801, "unscreened_plasma_energy_eV": 1.08}, "undoped_with_rigid_bands": {"fermi_level_below_the_valence_edge_eV": 0.3, "optical_mass_in_electron_masses": 0.801, "optical_mass_by_axis": {"across c": 0.728, "along c": 1.0}, "unscreened_plasma_energy_eV": 1.08, "states_at_the_fermi_level_per_eV_cm3": 5.2e+21}}, "band_at_the_fermi_surface": {"slope_over_the_undoped_band's": 0.96, "at_each_pair_of_k_points": [0.95, 0.97, 0.97, 0.96], "with_only_the_seven_nearest_put_down_to_the_array": 0.93, "with_the_array's_own_slowing": 0.9, "weight_kept_percent": 86, "on_the_dopant_percent": 6.7, "mostly_in_its_shell": "d", "on_the_replaced_atom_when_undoped_percent": 3.1}}}, "run_times": ["PBEsol relaxation of a doped cell in VASP, 6 runs (72 atoms): 431 to 1,219 s each on 16 vCPUs (AMD EPYC).", "r²SCAN+rVV10 relaxation of a doped cell in VASP, 2 runs (72 atoms): 809 to 2,370 s each on 32 vCPUs (AMD EPYC).", "r²SCAN bands of the doped cell in VASP (72 atoms): 1,598 s on 32 vCPUs (AMD EPYC).", "r²SCAN+rVV10 stress of the doped cell in VASP (72 atoms): 1,281 s on 32 vCPUs (AMD EPYC).", "r²SCAN+rVV10 stress of the undoped cell in VASP (72 atoms): 1,386 s on 32 vCPUs (AMD EPYC).", "r²SCAN bands of the undoped cell in VASP (72 atoms): 1,111 s on 32 vCPUs (Intel Xeon).", "r²SCAN bands of the undoped cell with carriers in a uniform background in VASP (72 atoms): 1,210 s on 32 vCPUs (AMD EPYC).", "TASK bands of the doped cell in VASP (72 atoms): 1,081 s on 32 vCPUs (AMD EPYC).", "TASK bands of the undoped cell in VASP (72 atoms): 969 s on 32 vCPUs (AMD EPYC).", "TASK bands of the undoped cell with carriers in a uniform background in VASP (72 atoms): 1,199 s on 32 vCPUs (AMD EPYC).", "LAK bands of the doped cell in VASP (72 atoms): 1,092 s on 32 vCPUs (AMD EPYC).", "LAK bands of the undoped cell in VASP (72 atoms): 1,109 s on 32 vCPUs (AMD EPYC).", "LAK bands of the undoped cell with carriers in a uniform background in VASP (72 atoms): 883 s on 32 vCPUs (AMD EPYC).", "HSE06 bands of the doped cell in VASP (72 atoms): 8,955 s on 32 vCPUs (Intel Xeon).", "HSE06 bands of the undoped cell in VASP (72 atoms): 11,170 s on 32 vCPUs (AMD EPYC).", "HSE06 bands of the undoped cell with carriers in a uniform background in VASP (72 atoms): 10,249 s on 32 vCPUs (AMD EPYC)."]}